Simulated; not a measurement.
{"property": "core-level binding energies and their shifts (XPS)", "surface": "bare β-Si₃N₄(0001)", "species": "NF3 (nitrogen trifluoride), adsorbed whole. Its N is bonded to 1 Si of the surface.", "structure_from": "r²SCAN+rVV10 in our DFT code relaxed it, after a search with a learned potential. It's the lowest structure found in which the adsorbate stays whole, but the search also met a lower product of a reaction. In that functional it lies at -0.66 eV from the clean slab and the free adsorbate.", "series": ["Core levels after adsorption of fluorinating gases on bare β-Si₃N₄(0001), changing the gas", "Core levels after adsorption of the compounds MF3 on bare β-Si₃N₄(0001), changing the central atom M", "Core levels after adsorption of NF3 on β-Si₃N₄(0001), changing how the surface is ended"], "slab": "The slab was cut from the bulk crystal, with five atomic planes. Its lowest layers are held at the bulk's places, and their cut bonds are capped with H. Its top was annealed with the learned potential PET-MAD-S 1.6, and r²SCAN+rVV10 then chose among several forms. Here its cell has 45 Si, 61 N, 18 H and 3 F in all, on 1.50 nm², which makes 0.67 of the added species per nm². This is the cleaved face, whose threefold Si and twofold N atoms have states in the gap. The crystal's own narrow channels run straight through the slab, to its held back. The clean face is metastable, as a rearranged form of a slab of 123 atoms lies about 1.5 eV lower in r²SCAN+rVV10.", "definition": "A binding energy is the energy that takes one electron out of that atom's core shell, with the other electrons relaxed and the nuclei held, as in the main line of an X-ray photoelectron spectrum (XPS). It counts from the clean face's vacuum level, with the substrate's own lines held where they are on the clean face, as spectra are aligned in practice. A measured spectrum counts from the sample's Fermi level, and so lies several eV lower, so it's the distances between the lines here, the substrate's included, that compare with one. A shift is this line less the other, so that a positive one is a higher binding energy. Its initial-state part is the change in the depth of the shell's Kohn–Sham level without a hole, and its final-state part is the rest, which is negative where the hole is better screened. Satellites, multiplets and vibrations are left out.", "method": "Plane-wave PAW DFT in VASP 6.6.1, in r²SCAN, HSE06 and PBEsol, all on that one structure, with a cutoff of 450 eV, real-space projectors, Gaussian smearing of 0.05 eV, the Γ point, and the Coulomb kernel cut off across the vacuum. The PAW files are Si_GW, N_GW, H and F. Each energy is the difference of two self-consistent total energies, with and without the hole (ΔSCF). The hole is spherical and has no spin, and the rest of the core is frozen. The runs have no spin. The electron leaves the slab. Our own classical correction turns the thin slab, with a hole in every cell, into a thick solid with one hole. It treats the hole as a charge in a layered dielectric (after Komsa and Pasquarello, Phys. Rev. Lett. 110, 095505, 2013), whose permittivity is the slab's own answer to a field in r²SCAN. With a hole the bands' fillings are held, with few or no empty bands, so VASP's warnings of too few bands and of their order are expected. The energy is minimised until a step gains under 3 meV, or for at most 16 steps (twice, if those still gain over 30), in PBEsol from the ground state's orbitals, and then in each other functional from the last one's. That aims at the state which grows out of the ground state, though where the hole pulls an empty level down, electrons can drift into it. Charges are Bader's, from critic2, and count the hole's own. They're only a rough guide to a shift, since a hole makes its atom's basin swell, and the border between two atoms of one element moves easily. So a species' gain of Bader electrons overstates what the hole draws from the slab, most of all where its atom is bonded to the surface. A bond here is a distance within about 0.4 Å of the sum of two covalent radii.", "scale": "The calculation gives only differences, so each functional is made to match one measured line of each element, which no shift depends on: N 1s at 405.52 eV in NH3 gas (as given by Jana and Herbert, 2023); F 1s at 694.31 eV in HF gas (as given by Beach, 1985); Si 2p3/2 at 107.1 eV in SiH4 gas (our estimate from the 107.3 eV that Ozaki et al., 2016 give for Si 2p, which we take for the doublet's centre).", "known_errors": "Our lab check was on OH, water and small molecules on oxides, half of them on TiO₂. r²SCAN missed 14 measured shifts between two lines of one element in one sample by 0.30 eV on average, or 11% of their mean size (HSE06 by 0.31 eV and PBEsol by 0.29 eV), and by 1.1 at most, and had the right sign in 14 of the 14 of 0.2 eV or more. It missed 4 distances between lines of unlike elements by 0.34 eV on average, or 0.16% (HSE06 by 0.26 eV and PBEsol by 0.53 eV), and by 0.5 at most. That met our own marks. It had no case like this one, with such a species on this sort of substrate, so these values' errors may be larger. On the molecules by which we chose the PAW files, r²SCAN's shifts differed on average from those of all-electron PySCF, whose whole core relaxes, by 0.04 eV for N (1%; 8 molecules; 0.02 eV in the final-state part alone), 0.03 eV for F (3%; 8 molecules; 0.01 eV in the final-state part alone) and 0.18 eV for Si (7%; 6 molecules; 0.11 eV in the final-state part alone). In tests on a few insulators and semiconductors, a line moved by 0.03 eV on average and 0.16 at most with the holes twice as far apart, at the same coverage (21 holes, in PBEsol); by 0.03 eV on average and 0.10 at most with a thicker slab (9 holes, in PBEsol); by 0.01 eV on average and 0.08 at most with a finer k-mesh (15 holes, in PBEsol); by 0.03 eV on average and 0.13 at most with a cutoff of 600 eV and exact projectors (9 holes, in r²SCAN). Between our thin slabs of one compound, the distance of the substrate's own lines from each other varies by up to about 0.4 eV (0.7 in SrTiO₃). No shift of a surface species from a free molecule was checked against measurements, and such a one also has the error of the face's vacuum level. The lines are for this coverage, and include the field of the species in the other cells. In three PBEsol tests outside metals, a quarter of the coverage moved a line by 0.14 to 0.37 eV, or 14 to 27% of the species' change to the vacuum level. A line also depends on its structure: bonds 0.02 Å shorter moved one molecule's Hf 4f by 0.22 eV.", "substrate": {"about": "Its own lines are of a hole on one atom near the clean slab's middle, which is only 3 Å under its outermost atoms, moved by their initial-state shifts to the mean of that element's atoms there.", "binding_energy_eV": {"Si 2p3/2": {"r²SCAN": 106.81, "HSE06": 106.81, "PBEsol": 106.73}, "N 1s": {"r²SCAN": 402.64, "HSE06": 402.66, "PBEsol": 402.81}}, "standard_deviation_of_those_atoms'_levels_in_r²SCAN_eV": {"Si": 0.15, "N": 0.25}, "electronic_permittivity_in_the_slab's_middle_in_r²SCAN": 4.3, "change_of_the_vacuum_level_from_the_clean_face's_in_r²SCAN_eV": -0.38}, "lines": [{"line": "N 1s", "atom": "N1", "which_is": "N in NF3, bonded to 3 F, and to Si of the surface", "atoms_like_it_with_itself": 1, "bond_lengths_ang": {"F": [1.34, 1.35, 1.37], "surface Si": [2.16]}, "height_over_the_clean_face's_outermost_heavy_atom_ang": 1.5, "binding_energy_eV": {"r²SCAN": null, "HSE06": null, "PBEsol": null}}, {"line": "F 1s", "atom": "F2", "which_is": "F in NF3, bonded to N", "atoms_like_it_with_itself": 3, "bond_lengths_ang": {"N": [1.34]}, "height_over_the_clean_face's_outermost_heavy_atom_ang": 1.8, "doubt": "Its energy was slow to settle, probably as electrons drifted into a level that the hole pulls down. So every functional's value may include some or all of that transfer, and a measured line may be split, or lie higher. ", "binding_energy_eV": {"r²SCAN": 693.96, "HSE06": 694.36, "PBEsol": 693.83}, "shifts": [{"from": "free NF3's F bonded to N", "eV": {"r²SCAN": -0.84, "HSE06": -0.5, "PBEsol": -0.95}, "initial-state_part_in_r²SCAN_eV": 1.58, "final-state_part_in_r²SCAN_eV": -2.42}], "in_r²SCAN": {"bader_charge_without_and_with_the_hole_e": [-0.24, 0.21], "species'_gain_of_bader_electrons_with_the_hole": 0.49, "range_of_the_like_atoms'_initial-state_shifts_from_this_one_eV": [-0.09, 0.0], "correction_for_the_hole's_images_already_included_eV": 2.0}}, {"line": "Si 2p3/2", "atom": "Si3", "which_is": "surface Si bonded to 3 N, and to N of the species", "atoms_like_it_with_itself": 1, "bond_lengths_ang": {"N": [1.6, 1.71, 1.76], "species N": [2.16]}, "height_over_the_clean_face's_outermost_heavy_atom_ang": -0.4, "binding_energy_eV": {"r²SCAN": 107.41, "HSE06": 107.52, "PBEsol": 107.3}, "shifts": [{"from": "the substrate's own line", "eV": {"r²SCAN": 0.6, "HSE06": 0.71, "PBEsol": 0.57}, "initial-state_part_in_r²SCAN_eV": 0.6, "final-state_part_in_r²SCAN_eV": 0.0}], "in_r²SCAN": {"bader_charge_without_and_with_the_hole_e": [2.98, 2.81], "correction_for_the_hole's_images_already_included_eV": 1.83}}], "agreement_of_the_functionals": {"shifts_whose_sign_they_agree_on": 2, "shifts_whose_sign_they_disagree_on": 0, "their_mean_span": "0.30 eV, or 41% of the shifts' mean size"}, "clean_face's_top_atoms'_binding_energies_in_r²SCAN_eV": ["N bonded to 3 Si, 0.0 Å deep: 404.16", "Si bonded to 3 N, 0.5 Å deep: 107.24", "N bonded to 2 Si, 0.2 Å deep: 401.74", "Si bonded to 4 N, 1.6 Å deep: 106.64", "N bonded to 3 Si, 1.7 Å deep: 402.12", "N bonded to 3 Si, 1.7 Å deep: 402.98"], "structure": {"about": "In Å, with z along the outward normal. The atoms with lines are numbered, and the rest of the species and the slab's nearest atoms follow.", "cell_ang": [[13.158, 0.0, 0.0], [-6.579, 11.395, 0.0], [0.0, 0.0, 20.0]], "atoms": ["N1 0.00 0.00 0.00", "F2 1.20 -0.52 0.30", "Si3 -0.45 0.90 -1.91", "F -0.89 -0.94 0.37", "F -0.18 0.99 0.94", "N -2.04 0.96 -1.76", "N 0.23 0.04 -3.22", "N 0.40 2.40 -1.55", "Si -0.30 0.81 -4.70", "Si -2.95 1.02 -3.15", "N 0.41 -2.38 -1.77", "Si 2.07 2.38 -2.01", "Si -0.40 3.86 -2.01", "N 2.86 1.01 -1.76", "Si 0.89 -1.58 -3.17", "N -2.02 0.97 -4.68", "N 0.41 2.41 -4.68", "N -1.55 3.73 -3.25"]}, "run_times": ["the ground state of a slab in VASP, in PBEsol and then r²SCAN and then HSE06, with its answer to a field (127 atoms): 1,294 s on 16 vCPUs (Intel Xeon).", "a core hole of a slab in VASP, in PBEsol and then r²SCAN and then HSE06, 3 runs (127 atoms): 872 to 1,545 s each on 16 vCPUs (AMD EPYC, Intel Xeon)."]}